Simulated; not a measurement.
{"formula": "KYbAsS4", "space_group": "P2_1/m", "property": "orbital make-up of the electronic states", "method": {"name": "r²SCAN+rVV10, with Löwdin's projections of the states", "program": "our DFT code", "known_error": "In our tests on 61 crystals, our DFT code and VASP agreed within 0.05 eV on a centre and 1 point on a share nine times in ten, but another choice of orbitals often changes a share by 10 to 60% of itself, and typically moves a centre by 0.1 eV, or by 0.3 for an early metal's d and 0.7 for a metal's p."}, "notes": ["Our DFT code projects the states on free atoms' orbitals, made orthogonal by Löwdin's method, and our own script averages over energy, so counts and shares are approximate.", "A shell's centre is the mean energy of the middle 80% of its filled states, over all its element's atoms, and its marks are the means around their 10% and 90% points. Its count includes its share of the bonds, so a formally empty shell has one too.", "Energies are from the valence-band top, and states are counted down to −12 eV, or −17 for K 3p, Yb 5d, As 4s, As 4p and S 3p. A shell may have gaps between its marks, so its centre is a mean and needn't be a level. Weight in a distant band can pull a mark far out, and the centre too.", "The shares of the highest filled and the lowest empty state are means over any states that are degenerate with them. Those within 0.3 eV can differ, since a flatter band nearby can outweigh that state.", "The rest of the states lies in shells that aren't named, such as most elements' outer s, or in no orbital, as between the atoms. Most metals' empty p shells aren't projected on, so their neighbours' counts and shares take in part of that weight.", "The d shell of Yb is wide enough to take in part of the neighbours' states, so its weight in the filled states can be too high.", "These states are calculated without spin–orbit coupling, which would split Yb 4f, and could mix or swap the make-up of the band edges.", "The remaining notes are on the crystal's structure and ground state.", "r²SCAN binds trivalent Yb too weakly, by about 0.6 eV for each Yb atom beyond its usual error, and divalent YbCl₂ by 0.4, in our tests against measurement.", "r²SCAN puts ytterbium's filled 4f states too high, so the real gap may be much wider than r²SCAN's.", "r²SCAN+rVV10 can choose the wrong magnetic order, or give one to a crystal that really has none."], "caution": "The crystal's structure or ground state is in some doubt; see the notes after the results.", "values": {"filled_shells": {"K 3p": {"electrons_per_atom": 6.0, "centre_eV": -15.01, "lower_mark_eV": -15.1, "upper_mark_eV": -14.7}, "Yb 5d": {"electrons_per_atom": 1.5, "centre_eV": null, "lower_mark_eV": null, "upper_mark_eV": -2.8}, "Yb 4f": {"electrons_per_atom": 13.7, "centre_eV": -0.39, "lower_mark_eV": -0.6, "upper_mark_eV": -0.2}, "As 4s": {"electrons_per_atom": 0.6, "centre_eV": -9.8, "lower_mark_eV": -10.6, "upper_mark_eV": -2.6}, "As 4p": {"electrons_per_atom": 2.7, "centre_eV": null, "lower_mark_eV": null, "upper_mark_eV": -5.8}, "S 3p": {"electrons_per_atom": 4.6, "centre_eV": -3.95, "lower_mark_eV": -6.6, "upper_mark_eV": -2.6}}, "shares_within_0.3_eV_of_the_valence_band_top_percent": {"Yb 4f": 95, "S 3p": 3, "As 4s": 1, "Yb 5d": 1, "the rest": 1}, "shares_within_0.3_eV_of_the_conduction_band_bottom_percent": {"S 3p": 40, "Yb 4f": 25, "As 4s": 20, "Yb 5d": 7, "As 4p": 1, "the rest": 6}, "shares_of_the_highest_filled_state_percent": {"Yb 4f": 97, "S 3p": 1}, "shares_of_the_lowest_empty_state_percent": {"Yb 4f": 68, "S 3p": 17, "As 4s": 9, "Yb 5d": 4, "the rest": 2}}, "structure": {"cell": {"a": 6.527, "b": 6.624, "c": 8.507, "beta": 107.67}, "sites": [["K", "2e", 0.2418, 0.25, 0.4383], ["Yb", "2e", 0.2716, 0.25, 0.9473], ["As", "2e", 0.7181, 0.25, 0.8191], ["S", "2e", 0.9224, 0.25, 0.0746], ["S", "2e", 0.9188, 0.25, 0.6562], ["S", "4f", 0.5035, 0.0088, 0.2197]], "relaxed_in": "r²SCAN+rVV10", "starting_structure": "a calculated one from the Open Quantum Materials Database"}, "ground_state": {"method": "r²SCAN+rVV10", "program": "our DFT code", "energy_above_hull_meV_per_atom": 53, "magnetic_order": "antiferromagnetic", "kind_of_order_is_decided_in_this_method": false}, "notes_on_the_results": {"notes": ["Part of Yb 5d lies far down, among the s bands, which pull its lower mark down to −14.3 eV, and can pull its centre too, which comes out at −6.33 eV, so neither is given as a value.", "Part of As 4p lies far down, among the s bands, which pull its lower mark down to −14.3 eV, and can pull its centre too, which comes out at −8.50 eV, so neither is given as a value.", "The highest energy at which K 3p holds most of the states is −14.88 eV, and the next band begins 0.35 eV above that.", "The remaining notes are on the crystal's structure and ground state.", "The magnetic order is undecided, since the lowest states are too close to rank with confidence. DFT often gives a metal weak moments that the real one lacks, so this one's may not be real.", "Its moment on Yb probably comes from its 4f states lying too high, since divalent Yb has none."]}, "run_times": {"this_property": ["Our DFT code, r²SCAN+rVV10 single point with density of states (28 atoms, 80 k-points, 252-point k-mesh for the density of states, spin-polarised): 6.1 min on 16 vCPUs (AMD EPYC)."]}}